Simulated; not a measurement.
{"formula": "Au9Ga2Bi", "space_group": "P6/mmm", "property": "orbital make-up of the electronic states", "method": {"name": "r²SCAN, with Löwdin's projections of the states", "program": "our DFT code", "known_error": "In our tests on 61 crystals, our DFT code and VASP agreed within 0.05 eV on a centre and 1 point on a share nine times in ten, but another choice of orbitals often changes a share by 10 to 60% of itself, and typically moves a centre by 0.1 eV, or by 0.3 for an early metal's d and 0.7 for a metal's p."}, "notes": ["Our DFT code projects the states on free atoms' orbitals, made orthogonal by Löwdin's method, and our own script averages over energy, so counts and shares are approximate.", "A shell's centre is the mean energy of the middle 80% of its filled states, over all its element's atoms, and its marks are the means around their 10% and 90% points. Its count includes its share of the bonds, so a formally empty shell has one too.", "Energies are from the Fermi level, and states are counted down to −12 eV, or −17 for Ga 4s, Ga 4p, Bi 6s and Bi 6p. A shell may have gaps between its marks, so its centre is a mean and needn't be a level. Weight in a distant band can pull a mark far out, and the centre too.", "Densities of states are of both spins, and are converged to about 5%, except beside narrow peaks and in dips. Those at the Fermi level are averaged over about 0.1 eV, so beside a steep edge they take in its tail.", "The rest of the states lies in shells that aren't named, such as most elements' outer s, or in no orbital, as between the atoms. Most metals' empty p shells aren't projected on, so their neighbours' counts and shares take in part of that weight.", "These states are calculated without spin–orbit coupling, which would split Au 5d and Bi 6p."], "values": {"filled_shells": {"Au 5d": {"electrons_per_atom": 9.7, "centre_eV": -4.65, "lower_mark_eV": -6.5, "upper_mark_eV": -2.8}, "Ga 4s": {"electrons_per_atom": 1.4, "centre_eV": -6.9, "lower_mark_eV": -10.1, "upper_mark_eV": -1.4}, "Ga 4p": {"electrons_per_atom": 2.4, "centre_eV": -4.69, "lower_mark_eV": -8.0, "upper_mark_eV": -0.7}, "Bi 6s": {"electrons_per_atom": 2.0, "centre_eV": -11.01, "lower_mark_eV": -12.7, "upper_mark_eV": -4.3}, "Bi 6p": {"electrons_per_atom": 3.3, "centre_eV": -3.47, "lower_mark_eV": -7.0, "upper_mark_eV": -0.5}}, "states_at_the_fermi_level_per_eV_per_atom": 0.25, "mean_states_per_eV_per_atom_in_ranges_from_the_fermi_level": {"−1.5 to 0 eV": 0.29, "−0.3 to 0 eV": 0.31, "0 to 0.3 eV": 0.25, "0 to 1.5 eV": 0.32}, "shares_at_the_fermi_level_percent": {"Ga 4p": 21, "Au 5d": 20, "Bi 6p": 15, "Ga 4s": 7, "Bi 6s": 1, "the rest": 35}, "states_at_the_fermi_level_per_eV_per_atom_of_its_element": {"Au 5d": 0.069, "Ga 4s": 0.11, "Ga 4p": 0.32, "Bi 6s": 0.021, "Bi 6p": 0.47}}, "structure": {"cell": {"a": 8.885, "c": 3.251}, "sites": [["Au", "3f", 0.5, 0, 0], ["Au", "6m", 0.1847, 0.3694, 0.5], ["Ga", "2c", "1/3", "2/3", 0], ["Bi", "1a", 0, 0, 0]], "relaxed_in": "r²SCAN", "starting_structure": "a calculated one from the Alexandria database"}, "ground_state": {"method": "r²SCAN", "program": "our DFT code", "energy_above_hull_meV_per_atom": 65, "magnetic_order": "none"}, "notes_on_the_results": {"notes": ["Within 1.5 eV of the Fermi level the density of states, per eV and atom and averaged over about 0.1 eV, is highest (0.42) at the upper end of that range. Within 1.5 eV of the Fermi level it is lowest (0.21) at −1.05 eV."]}, "run_times": {"this_property": ["Our DFT code, r²SCAN single point with density of states (12 atoms, 275 k-points, 1,620-point k-mesh for the density of states): 20 s on 16 vCPUs (AMD EPYC)."]}}